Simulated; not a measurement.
{"formula": "C4H8CuF2N2O2", "space_group": "P2_1/c", "property": "relaxed structure and formation energy", "method": {"name": "r²SCAN+rVV10", "program": "dft", "known_error": "On molecular and organic crystals with hydrogen in our tests, none with a Hubbard U, it put 14 formation energies 0.1 eV per atom below their measured enthalpies, and made volumes 5% too small, on average. Its competing phases and elements may have used one too. Put on one zero, their energies agreed within 0.13 meV per atom in nine of ten, but about one magnetic run in fifty ended in another state."}, "notes": ["DFT took every step of the relaxation. No distortion of lower symmetry was looked for, except any that an order of spins or orbitals brings, so the crystal may be unstable against one.", "The hull is built from a list of measured and predicted phases of these elements, in the same method. Most of those were relaxed by a learned potential and then loosely by DFT, which in a few left the potential's cell as it was.", "In our tests the cohesive energies of 22 transition metals missed by 0.4 eV per atom on average, and a compound carries its elements' errors in proportion.", "The formation energy leaves out zero-point energy, which matters with so much hydrogen.", "An organic compound can lie far above the hull and still keep, since its bonds change only over high barriers.", "The groups are judged by their atoms' distances, and leave out bonds to metals.", "A label such as H1 counts that element's sites, in the structure's order.", "The formation energy is relative to N₂ molecules, H₂ molecules, fcc Cu, graphite, O₂ molecules and F₂ molecules.", "Our list of phases has no other structure of this formula, so none was compared.", "r²SCAN binds monovalent Cu in oxides too weakly against divalent Cu and the metal, by about 0.1 eV for each Cu atom in our test against measurement. So it makes Cu₂O unstable against CuO and Cu, though the real one is stable.", "Without a U, the gap in r²SCAN+rVV10 of a compound with moments on an open d shell can be several times too narrow.", "r²SCAN+rVV10 can choose the wrong magnetic order, or give one to a crystal that really has none."], "values": {"formation_energy_eV_per_atom": -0.621, "energy_above_hull_meV_per_atom": 206, "cohesive_energy_eV_per_atom": 4.34, "band_gap_eV": 1.12, "gap_is_direct": false, "least_direct_gap_eV": 1.15, "density_g_per_cm3": 2.13, "volume_Å3_per_atom": 8.95, "magnetic_order": "antiferromagnetic", "kind_of_order_is_decided_in_this_method": true, "net_moment_μB_per_formula_unit": 0.0, "covalent_groups_of_non_metals_per_formula_unit": {"C4H4N2": 1, "H2O": 2}, "dimensions_of_bonding": 1, "is_polar": false, "nearest_neighbours_Å": {"H–O": 0.99, "H–C": 1.08, "N–C": 1.33, "H–F": 1.57, "Cu–F": 1.95}, "neighbours": {"N": "2 C at 1.33 and 1.34 Å (117° apart) and 1 Cu at 2.40 Å", "H1 and H2": "1 O at 0.99 to 1.00 Å, facing 1 F at 1.57 to 1.61 Å (O–H···F 166 to 172°)", "H3 and H4": "1 C at 1.08 Å", "Cu": "2 F at 1.95 Å, 2 O at 1.95 Å and 2 N at 2.40 Å [CuF₂O₂N₂ octahedron, uneven bonds, angles 85 to 95°]", "C1 and C2": "1 H at 1.08 Å, 1 N at 1.33 to 1.34 Å and 1 C at 1.39 Å (N–C–C 121 to 122°)", "O": "2 H at 0.99 and 1.00 Å (105° apart) and 1 Cu at 1.95 Å", "F": "2 H at 1.57 and 1.61 Å (bonded to other atoms) and 1 Cu at 1.95 Å"}, "lowest_mixture_of_other_formulas": [{"formula": "NH4HF2", "space_group": "Pmna", "share_of_atoms": 0.421, "formation_energy_eV_per_atom": -1.183, "structure_is_from": "the Materials Project"}, {"formula": "NH4HCO3", "space_group": "Pccn", "share_of_atoms": 0.263, "formation_energy_eV_per_atom": -0.965, "structure_is_from": "the Materials Project"}, {"formula": "C", "share_of_atoms": 0.158}, {"formula": "C3H3O3N3", "space_group": "C2/c", "share_of_atoms": 0.105, "formation_energy_eV_per_atom": -0.711, "structure_is_from": "the Materials Project"}, {"formula": "Cu", "share_of_atoms": 0.053}], "energy_above_that_mixture_meV_per_atom": 206, "lower_form_from_a_second_start": {"space_group": "P2_1/c", "cell": {"a": 6.8, "b": 8.032, "c": 6.622, "beta": 114.1}, "sites": [["N", "4e", 0.2981, 0.0073, 1.0017], ["H", "4e", 0.0602, 0.1037, 0.375], ["H", "4e", 0.1148, 0.5888, 0.9], ["H", "4e", 0.2223, 0.1805, 0.7483], ["H", "4e", 0.4067, 0.6678, 0.7514], ["Cu", "2a", 0, 0, 0], ["C", "4e", 0.3471, 0.1007, 0.8617], ["C", "4e", 0.45, 0.593, 0.6401], ["O", "4e", 0.1357, 0.0141, 0.3263], ["F", "4e", 0.0532, 0.7239, 0.0378]]}}, "measured": ["The calculation began from the structure of COD 4001260 (Manson et al., Chemistry of Materials, 2008, doi:10.1021/cm8016566).", "Measured: volume 9.85 Å³/atom (298 K, diffraction).", "Measured: volume 9.68 Å³/atom (150 K, diffraction)."], "structure": {"cell": {"a": 7.511, "b": 7.39, "c": 6.753, "beta": 114.87}, "sites": [["N", "4e", 0.3212, 0.0335, 1.0089], ["H", "4e", 0.0483, 0.1152, 0.3652], ["H", "4e", 0.1051, 0.5908, 0.89], ["H", "4e", 0.2496, 0.1807, 0.7247], ["H", "4e", 0.4274, 0.6195, 0.7913], ["Cu", "2a", 0, 0, 0], ["C", "4e", 0.3614, 0.0993, 0.8481], ["C", "4e", 0.4601, 0.5659, 0.6607], ["O", "4e", 0.1173, 0.0219, 0.3172], ["F", "4e", 0.0594, 0.7426, 0.034]], "relaxed_in": "r²SCAN+rVV10", "before_relaxation": {"source": "a measured one from the Crystallography Open Database", "space_group": "P2_1/c", "cell": {"a": 7.662, "b": 7.54, "c": 6.867, "beta": 111.97}, "sites": [["N", "4e", 0.3165, 0.0132, 0.9958], ["H", "4e", 0.069, 0.088, 0.352], ["H", "4e", 0.091, 0.579, 0.861], ["H", "4e", 0.2842, 0.1771, 0.7595], ["H", "4e", 0.4124, 0.6549, 0.7333], ["Cu", "2a", 0, 0, 0], ["C", "4e", 0.3717, 0.1025, 0.861], ["C", "4e", 0.4459, 0.5891, 0.6345], ["O", "4e", 0.1126, 0.0088, 0.3105], ["F", "4e", 0.024, 0.7476, 0.0131]]}}, "notes_on_the_results": {"notes": ["Its volume ends 8% smaller than in the measured structure from which it began. The calculation leaves out thermal and zero-point expansion.", "The strongest bonds, judged by their lengths, form chains, and the shortest contact between those is H–F at 1.57 Å. Between atoms other than H it is O–F at 2.56 Å.", "Started from a learned potential's guess instead, DFT relaxes the crystal into another form, with space group P2_1/c and 8.69 Å³ per atom, which is 6 meV per atom lower, and which the energy above the hull doesn't count. That form is antiferromagnetic, with moments of up to 0.71 μB within atomic spheres.", "Neighbours in that form: N has 2 C at 1.33 and 1.34 Å (118° apart) and 1 Cu at 2.02 Å. H1 has 1 O at 1.01 Å, and faces 1 F at 1.49 Å (O–H···F 174°). H2 has 1 O at 1.00 Å, and faces 1 F at 1.58 Å (O–H···F 167°). H3 and H4 have 1 C at 1.08 Å. Cu has 2 O at 1.98 Å, 2 N at 2.02 Å and 2 F at 2.24 Å [CuO₂N₂F₂ octahedron, uneven bonds, angles 85 to 95°]. C1 and C2 have 1 H at 1.08 Å, 1 N at 1.33 to 1.34 Å and 1 C at 1.39 Å (N–C–C 121°). O has 2 H at 1.00 and 1.01 Å (104° apart) and 1 Cu at 1.98 Å. F has 1 H at 1.49 Å on another atom and 1 Cu at 2.24 Å.", "In that form the strongest bonds, judged by their lengths, form chains, and the shortest contact between those is H–F at 1.49 Å. Between atoms other than H it is O–F at 2.50 Å.", "The other values and the later notes are of the crystal, and not of that form.", "The band gap is indirect, from Γ to the zone-boundary point k = (0.5, 0, 0). The least direct gap lies at a point near k = (0.01, 0, 0.23). Here k is in the reciprocal axes of the conventional cell."]}, "run_times": {"relaxation_and_ground_state": ["The learned potential PET-MAD, first guess at the structure, which DFT may not use (38 atoms): 17 s on 4 vCPUs (Intel Xeon).", "r²SCAN+rVV10 single point, 29 runs: from 7 s (38 atoms, 24 k-points, spin-polarised, light settings) to 22 s (76 atoms, 18 k-points, spin-polarised, light settings) on 16 vCPUs (AMD EPYC), summing to 6.3 min.", "r²SCAN+rVV10 single point (38 atoms, 20 k-points, light settings): 10 s on 4 vCPUs (AMD EPYC).", "r²SCAN+rVV10 relaxation, 9 runs (spin-polarised): from 10 s (38 atoms, 36 k-points, 2 steps) to 45 s (38 atoms, 56 k-points, 9 steps) on 16 vCPUs (AMD EPYC), summing to 4.1 min.", "r²SCAN+rVV10 single point with band energies, 2 runs (38 atoms, 120 k-points, spin-polarised): 38 s (bands at 60 k-points) and 40 s (bands at 106 k-points) on 16 vCPUs (AMD EPYC).", "Together these used 3.1 vCPU-hours."]}}